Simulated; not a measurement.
{"formula": "Sc2CuAuSn2", "space_group": "Pm", "property": "plasma frequency and Fermi velocity", "method": {"name": "r²SCAN", "program": "The DFT code and BoltzTraP2 26.3.1", "known_error": "In our tests on 28 metals, its plasma frequencies missed the measured ones by 13% in the median and were mostly too high, most of all in the magnets Fe and FeSn, at 1.7 and 2.6 times the measured."}, "notes": ["BoltzTraP2 interpolated the bands from 874 irreducible k-points. The sums over the Fermi surface are at 300 K, without spin–orbit coupling. The plasma frequency is Drude's, unscreened. All electrons are taken to have one mean free path λ, which isn't calculated. Correlations that make electrons heavier are left out."], "caution": "Some of these results are doubtful; see the notes after them.", "values": {"plasma_frequency_eV": 0.87, "rms_fermi_velocity_1e5_m_per_s": 2.41, "resistivity_times_mean_free_path_1e-16_ohm_m2": 170, "lowest_plasma_frequency_eV": 0.77, "highest_plasma_frequency_eV": 0.98, "resistivity_times_mean_free_path_along_best_axis_1e-16_ohm_m2": 144, "resistivity_times_mean_free_path_along_worst_axis_1e-16_ohm_m2": 206}, "structure": {"cell": {"a": 7.773, "b": 4.477, "c": 14.86, "beta": 99.83}, "sites": [["Sc", "1a", 0, 0, 0], ["Sc", "1a", 0.2444, 0, 0.751], ["Sc", "1a", 0.493, 0, 0.5018], ["Sc", "1a", 0.7466, 0, 0.2443], ["Sc", "1b", 0.002, 0.5, 0.5025], ["Sc", "1b", 0.2451, 0.5, 0.2441], ["Sc", "1b", 0.4997, 0.5, 0.0022], ["Sc", "1b", 0.7552, 0.5, 0.7541], ["Cu", "1a", 0.1847, 0, 0.5646], ["Cu", "1a", 0.6868, 0, 0.0608], ["Cu", "1a", 0.9384, 0, 0.8148], ["Cu", "1b", 0.1852, 0.5, 0.0603], ["Au", "1a", 0.4332, 0, 0.3102], ["Au", "1b", 0.4364, 0.5, 0.814], ["Au", "1b", 0.6859, 0.5, 0.565], ["Au", "1b", 0.9356, 0.5, 0.3108], ["Sn", "1a", 0.1238, 0, 0.3808], ["Sn", "1a", 0.3709, 0, 0.1176], ["Sn", "1a", 0.6355, 0, 0.8791], ["Sn", "1a", 0.884, 0, 0.6309], ["Sn", "1b", 0.1162, 0.5, 0.8778], ["Sn", "1b", 0.3624, 0.5, 0.6236], ["Sn", "1b", 0.6228, 0.5, 0.375], ["Sn", "1b", 0.8719, 0.5, 0.118]], "relaxed_in": "r²SCAN", "starting_structure": "a calculated one from the Open Quantum Materials Database"}, "ground_state": {"method": "r²SCAN", "program": "dft", "energy_above_hull_meV_per_atom": 11, "magnetic_order": "none"}, "notes_on_the_results": {"notes": ["The plasma frequency is 0.98 eV at 12° from the normal to the bc plane, 0.84 along b and 0.77 at 12° from c, with a root mean square of 0.87. On their own k-mesh, these sums have 0.10 states per eV and atom at the Fermi level.", "The resistivity times λ is 144 × 10⁻¹⁶ Ω m² at 9° from the normal to the bc plane, 172 along b and 206 at 9° from c, with a harmonic mean of 170.", "In this method it has few carriers, whose number rests on a slight overlap of the bands, so these figures are only rough."]}, "run_times": {"this_property": ["r²SCAN single point with band energies, 8 runs (24 atoms, 100 k-points): from 36 s (bands at 50 k-points) to 6.9 min (bands at 437 k-points) on 16 vCPUs, summing to 30 min.", "BoltzTraP2, band interpolation and Boltzmann transport, 4 runs (24 atoms, 8 bands): from 2 s (50 irreducible k-points) to 4 s (874 irreducible k-points) on 4 vCPUs (AMD EPYC), summing to 11 s.", "Together these used 7.9 vCPU-hours."]}}